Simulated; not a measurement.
{"formula": "ErPO4", "space_group": "I4_1/amd", "property": "relaxed structure and ground state", "method": {"name": "HSEsol", "program": "our DFT code", "in_general": "The crystal is relaxed with density functional theory in our DFT code, a plane-wave PAW code, using HSEsol, a hybrid of PBEsol with a quarter of exact exchange at short range, with spin. DFT starts from a learned potential's guess (PET-MAD or PET-OMat) where that lies near the starting structure, and from the starting structure too where the guess goes far. A few collinear magnetic orders are tried wherever a moment survives, and the relaxation keeps the starting symmetry unless such an order lowers it. All this is at 0 K, for perfectly ordered crystals, without zero-point energy, spin–orbit coupling, a Hubbard U or long-range dispersion forces. Here r²SCAN relaxes each crystal first and searches its magnetic orders. HSEsol then relaxes it again on a coarser k-mesh, and its energy is corrected to the usual mesh by the change that r²SCAN shows between the two. In HSE06, where we tested it, that leaves an error of about 2 meV per atom in an insulator, and up to 20 in a metal. Where both functionals give a crystal no moments and a gap of over 0.15 eV, and r²SCAN shows that the coarser mesh displaces its structure, that is corrected in the same way.", "caveats": ["Holding 4f in the core can leave false steps in formation energy against La and Lu, which keep it in the valence. We haven't measured them in HSEsol. A frozen 4f shell overstates the lanthanides' contraction. In our r²SCAN tests against measured cells, insulators' volumes were typically 2% too large with Pr or Nd and 1 to 2% too small with Dy to Tm, against 0.5% too large with Y, La or Lu.", "HSEsol keeps HSE06's screening length, which HSE06's authors chose partly by its agreement with 13 solids' measured band gaps, and this crystal may have been among them.", "Our PAW files hold the 4f electrons of Er in the core, as those of a trivalent ion, so its 4f moments and levels are left out unless a method treats that shell by name."]}, "notes": ["Er is calculated as trivalent, with its 4f electrons held in the core, so their moment and levels are left out. Its PAW file is pslibrary's, regenerated by Quantum ESPRESSO 7.5's atomic code with an added f projector that was set by agreement with VASP.", "Holding 4f in the core can leave false steps in formation energy against La and Lu, which keep it in the valence. We haven't measured them in HSEsol. A frozen 4f shell overstates the lanthanides' contraction. In our r²SCAN tests against measured cells, insulators' volumes were typically 2% too large with Pr or Nd and 1 to 2% too small with Dy to Tm, against 0.5% too large with Y, La or Lu."], "structure": {"origin_choice": 2, "cell": {"a": 6.791, "c": 5.925}, "sites": [["Er", "4a", 0, 0.75, 0.125], ["P", "4b", 0, 0.25, 0.375], ["O", "16h", 0, 0.074, 0.2132]], "relaxed_in": "HSEsol", "starting_structure": "a measured one from the Crystallography Open Database", "before_relaxation": {"space_group": "I4_1/amd", "origin_choice": 2, "cell": {"a": 6.851, "c": 5.997}, "sites": [["Er", "4a", 0, 0.75, 0.125], ["P", "4b", 0, 0.25, 0.375], ["O", "16h", 0, 0.0743, 0.216]]}}, "values": {"volume_Å3_per_atom": 11.38, "density_g_per_cm3": 6.37, "band_gap_eV": 8.15, "least_direct_gap_eV": 8.15, "magnetic_order_without_4f_moments": "none"}, "measured": ["Measured at an unlisted temperature: a = 6.851 Å and c = 5.997 Å (Ni et al., American Mineralogist 80, 21, 1995; COD 9001658). The relaxed volume is 2.9% smaller. In the measured cell, the relaxed fractional coordinates put every atom within 0.02 Å of its measured place."], "notes_on_the_results": {"notes": ["Relaxed ErPO₄: space group I4_1/amd, 12 atoms in the primitive cell, 11.38 Å³ per atom, 6.37 g/cm³", "Neighbours: Er has 8 O (4 at 2.26 and 4 at 2.33 Å) [distorted ErO₈ triangular dodecahedron]. P has 4 O at 1.53 Å. O has 1 P at 1.53 Å and 2 Er at 2.26 and 2.33 Å. The shortest Er–Er distance is 3.70 Å.", "Formation energy: −3.309 eV per atom, from hcp Er (space group P6_3/mmc), black P (space group Cmce; measured enthalpies usually start from red P or else from white P, which lies higher) and O₂ molecules.", "Magnetism: no moments. Er's 4f moment is left out, since its 4f electrons are held in the core.", "r²SCAN had relaxed the crystal to 11.62 Å³ per atom.", "Band gap (HSEsol): 8.15 eV, direct, at Γ. On this structure r²SCAN's gap is 7.08 eV, from Γ to a point near k = (0.35, 0.35, 0), and its least direct gap is 7.14 eV. Here k is in the reciprocal axes of the conventional cell."]}, "run_times": {"this_calculation": ["Our DFT code, r²SCAN single point, 4 runs (12 atoms): from 6 s (4×4×4 k-mesh, spin-polarised) to 10 s (256 k-points) on 4 vCPUs (Intel Xeon), summing to 31 s.", "Our DFT code, r²SCAN relaxation (12 atoms, 4×4×4 k-mesh, 6 steps): 11 s on 4 vCPUs (Intel Xeon).", "Our DFT code, HSEsol relaxation (12 atoms, 3×3×3 k-mesh, 5 steps): 43 s on 16 vCPUs (Intel Xeon).", "Our DFT code, r²SCAN single point with band energies, 2 runs (12 atoms, 4×4×4 k-mesh): 8 s (bands at 10 k-points) and 11 s (bands at 51 k-points) on 4 vCPUs (Intel Xeon).", "Our DFT code, HSEsol single point with band energies (12 atoms, 32 k-points, bands at 1 k-point): 13 s on 16 vCPUs (Intel Xeon).", "Together these used 19 vCPU-minutes."]}}